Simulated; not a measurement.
{"molecule": "SeMe(SiH3)", "what": "The cross section and rate for the ionisation of methyl(silyl)selenium by electrons, with its polarisability, in the gas", "formula": "CH6SeSi", "ligands": {"Me": "methyl", "SiH3": "silyl"}, "about": "Each species is calculated as one molecule in vacuum, in its lowest form found. Molecules are chosen to fill series, and some have never been made.", "series": ["The ions of MMe(SiH3), in the gas", "The ions of Se(SiH3)X, in the gas", "The ions of SeMeX, in the gas", "The ions of SeMe₂₋ₙ(SiH3)ₙ, in the gas"], "method": {"structure": "The lowest form found of the neutral, a singlet, from starts that the learned potential OrbMol-v2 proposed. It was relaxed in ωB97X-D3(BJ), in PySCF.", "cross_section": "The binary-encounter-Bethe (BEB) model of Kim and Rudd (Phys. Rev. A 50, 3954), a formula with no fitted constant, on the binding and kinetic energies of Hartree–Fock orbitals from PySCF 2.15.1. Those are in def2-TZVP. The level with the largest share (96%) of the orbital that ωB97X-D3(BJ)'s ion lacks is moved to ωB97M-V's vertical ionisation energy, as is any that lies above that, and the others keep Hartree–Fock's energies, which are often too deep. The rates depend strongly on those levels, so they're rougher than the peak. It's the total over all the ions that a collision gives, but leaves out excitation followed by autoionisation. Orbitals of like energies are listed together. Atoms beyond Ne have that basis uncontracted, and SBKJC core potentials, after Huo and Kim (Chem. Phys. Lett. 319, 576). Ionisation from those cores is left out.", "on_G₀W₀'s_levels": "The same sum, on ωB97X-D3(BJ)'s orbitals in that basis, with their binding energies from PySCF's G₀W₀ (density-fitted, by analytic continuation), and with no level moved. Each estimates a band of the photoelectron spectrum, without spin–orbit coupling, though beyond about 20 eV a real band often breaks up into satellites. Levels that DFT puts deeper than 40 eV only keep DFT's energies, and are marked so. A level's make-up is Löwdin's, in the free atoms' orbitals.", "dipole_and_polarisability": "ωB97M-V without its VV10 term, in PySCF, with all electrons in x2c-TZVPPall and diffuse functions. The polarisability is the electronic part alone, from the dipole in small static fields."}, "checks_against_measurements": ["On 13 measured peak cross sections of main-group molecules (etchants, CO2 and halides of Si, Ga, Ge and Sn), BEB on Hartree–Fock's levels is off by a mean of 1.54 Å² (20.6%), and it misses the limits that were set beforehand (20% in values, 50% in their differences, and 85% of those with the right sign). Its mean signed error is -9.8%, and its largest is 3.71 Å². Its differences between related molecules are 38% off, and 10 of the 11 that are clearly not zero have the right sign. On those 13, BEB on G₀W₀'s levels is off by 22.7%, and misses the limits too. On 7 more (alcohols, oxides of nitrogen and C2H2), which are too few to judge, the two are off by 12.5% and 20.6%, or 16.1% and 19.5% with a rough value for SiMe4.", "The rates, and the cross sections away from the peak, aren't checked.", "On 240 measured photoelectron bands up to 20 eV, of 50 small closed-shell molecules with no metal (matched in order), G₀W₀ is off by a mean of 0.24 eV (1.6%) and at most 1.0 eV, which passes the limit of 3% that was set beforehand. On 58 measured first bands of closed shells, many with heavy atoms, G₀W₀ is off by a mean of 0.15 eV (1.3%) and at most 0.5 eV, which passes the limit of 3% that was set beforehand. Radicals' aren't checked.", "On 16 measured polarisabilities (of hydrides, halides, three metallocenes and OsO4), ωB97M-V is off by a mean of 0.31 Å³ (3.6%), which passes the limit of 6% that was set beforehand, as do its trends. It had no case like this one, so this counts as unchecked."], "vertical_ionisation_energy_eV": {"ωB97M-V": 8.73, "PBE0-D3(BJ)": 8.68, "r²SCAN-D4": 8.67, "B2GP-PLYP-D3(BJ)": 8.73, "CCSD(T)": 8.83}, "Hartree–Fock_orbitals_[binding_eV,kinetic_eV,electrons]": [[9.1, 16.4, 2, "moved to the ionisation energy"], [11.1, 17.3, 2], [12.4, 21.6, 2], [13.4, 14.8, 2], [13.7, 15.6, 2], [16.1, 25.0, 4], [19.2, 10.8, 2], [23.3, 20.1, 2], [27.5, 24.0, 2], [306.4, 436.0, 2]], "BEB_cross_section_Å²": {"10 eV": 0.339, "12 eV": 0.984, "15 eV": 2.52, "20 eV": 5.32, "30 eV": 9.01, "50 eV": 11.4, "70 eV": 11.6, "100 eV": 10.8, "200 eV": 8.04, "500 eV": 4.49, "1000 eV": 2.66}, "its_peak": {"eV": 62, "Å²": 11.6}, "BEB_rate_coefficient_for_Maxwellian_electrons_m³_per_s": {"kT = 2 eV": {"value": 5.2e-16, "with_the_methods'_highest_and_lowest_ionisation_energies": [4.9e-16, 5.4e-16]}, "kT = 3 eV": {"value": 3.5e-15, "with_the_methods'_highest_and_lowest_ionisation_energies": [3.4e-15, 3.6e-15]}, "kT = 5 eV": {"value": 2e-14, "with_the_methods'_highest_and_lowest_ionisation_energies": [2e-14, 2e-14]}, "kT = 10 eV": {"value": 9.3e-14, "with_the_methods'_highest_and_lowest_ionisation_energies": [9.2e-14, 9.4e-14]}}, "on_G₀W₀'s_levels": {"G₀W₀_levels_[binding_eV,kinetic_eV,electrons,make-up]": [[8.8, 16.9, 2, "88% Se 4p"], [10.8, 17.7, 2, "62% Se 4p"], [12.0, 21.3, 2, "29% H 1s, 25% Se 4p"], [12.8, 14.9, 2, "55% H 1s, 38% Si 3p"], [13.1, 16.7, 2, "36% H 1s, 29% Si 3p"], [15.1, 25.0, 4, "56% C 2p, 34% H 1s"], [17.7, 10.9, 2, "38% Si 3s, 38% H 1s"], [20.7, 22.8, 2, "32% Se 4s, 22% H 1s"], [23.9, 22.2, 2, "34% Se 4s, 32% C 2s"], [280.3, 435.5, 2, "99% C 1s", "DFT's"]], "BEB_cross_section_Å²": {"10 eV": 0.297, "12 eV": 0.977, "15 eV": 2.72, "20 eV": 5.86, "30 eV": 9.86, "50 eV": 12.3, "70 eV": 12.4, "100 eV": 11.5, "200 eV": 8.55, "500 eV": 4.75, "1000 eV": 2.82}, "its_peak": {"eV": 60, "Å²": 12.5}, "BEB_rate_coefficient_for_Maxwellian_electrons_m³_per_s": {"kT = 2 eV": 5.3e-16, "kT = 3 eV": 3.8e-15, "kT = 5 eV": 2.2e-14, "kT = 10 eV": 1e-13}, "agreement": "Its first level, at 8.84 eV, is 1% above ωB97M-V's vertical ionisation energy. Its peak is 8% above that on Hartree–Fock's levels, and its rate at kT = 3 eV is 6% above theirs."}, "in_ωB97M-V": {"dipole_moment_D": 1.24, "mean_polarisability_Å³": 10.6}, "atoms_in_ωB97X-D3(BJ)_Å": "Se 0.000 0.000 0.000; C -0.319 0.907 -1.702; H -1.256 1.460 -1.665; H -0.384 0.134 -2.465; H 0.509 1.576 -1.932; Si 0.049 1.882 1.241; H -1.240 2.610 1.139; H 1.128 2.787 0.774; H 0.295 1.475 2.643", "run_times": ["ωB97X-D3(BJ) relaxations of a neutral species, with its vibrations, and its single points in four functionals and with spin–orbit coupling, and its ions at that structure, its Hartree–Fock orbitals and its dipole in small fields, in PySCF (9 atoms): 393 s on 4 vCPUs (AMD EPYC).", "ωB97X-D3(BJ) single points of a neutral and its cation, with the neutral's Hartree–Fock orbitals and G0W0 levels, in PySCF (9 atoms): 43 s on 4 vCPUs (Intel Xeon)."]}